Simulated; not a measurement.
{"formula": "UNiZn", "space_group": "P-62m", "property": "electric field gradients and quadrupole couplings", "method": {"name": "r²SCAN", "program": "our DFT code", "known_error": "In our tests on 74 crystals, none a known magnet or with a U, 83 quadrupole couplings lay typically 10% from the measured ones, but small ones can be far off, and in four salts with nearly degenerate d orbitals Fe's Mössbauer splittings were mostly 1.6 to 3 times too large."}, "notes": ["The gradients are for atoms at rest. Vzz is the tensor's principal value of largest size. A coupling is the size of eQVzz/h, for the isotope's tabulated quadrupole moment Q (Stone, IAEA, INDC(NDS)-0833, 2021). A site's number counts its element's sites in the structure's order.", "Spin–orbit coupling is left out, which can move the gradients at and beside U. In our tests it moved some heavy elements' by next to nothing, and Bi's in Bi₂Se₃ by over half.", "The remaining notes are on the crystal's structure and ground state.", "A partly filled 5f shell has several states in r²SCAN, and a calculation can end in one that is up to 0.1 eV per atom above the lowest, with another gap and another ranking of the magnetic orders. In our tests, r²SCAN's volumes for metals with moments on uranium ran from 4% too small to 7% too large.", "DFT can miss strong correlation in the 5f bands of uranium, so the real states at the Fermi level may be quite different.", "r²SCAN can give a metal moments that are too large, or that the real one lacks, and can choose the wrong order."], "caution": "Some of these results are doubtful; see the notes after them.", "values": {"sites": {"U": {"Vzz_1e21_V_per_m2": null}, "Ni1": {"Vzz_1e21_V_per_m2": -4.25, "asymmetry": 0.11, "isotope": "61Ni", "quadrupole_coupling_size_MHz": 16.7, "highest_NQR_line_MHz": 8.35}, "Ni2": {"Vzz_1e21_V_per_m2": 5.09, "asymmetry": 0.09, "isotope": "61Ni", "quadrupole_coupling_size_MHz": 19.9, "highest_NQR_line_MHz": 9.99}, "Zn": {"Vzz_1e21_V_per_m2": 2.59, "asymmetry": 0.76, "Vzz_axis": "at right angles to c", "isotope": "67Zn", "quadrupole_coupling_size_MHz": 7.63, "highest_NQR_line_MHz": 2.1}}}, "structure": {"cell": {"a": 6.563, "c": 4.076}, "sites": [["U", "3f", 0.4263, 0, 0], ["Ni", "1a", 0, 0, 0], ["Ni", "2d", "1/3", "2/3", 0.5], ["Zn", "3g", 0.7719, 0, 0.5]], "relaxed_in": "r²SCAN", "starting_structure": "a calculated one from the Open Quantum Materials Database"}, "ground_state": {"method": "r²SCAN", "program": "our DFT code", "energy_above_hull_meV_per_atom": 46, "magnetic_order": "antiferromagnetic"}, "notes_on_the_results": {"notes": ["In 10²¹ V/m², Vzz comes out as +45.4 (asymmetry 0.48) at U. That isn't given as a value, since the f shell may be partly filled, and this calculation can't be relied on for which of its orbitals are filled.", "The gradient at Ni1 and Ni2 is less sure than the known error says. In our repeats of gradients over 0.3 × 10²¹ V/m² that passed our other checks, our DFT code's and VASP's sizes differed by over a quarter at 17 of 48 sites of Ni and 12 of 44 of Ir, against 4% of all others.", "At Ni1 and Ni2, a coarser mesh of k-points may change the gradient by up to a quarter, or by 0.04 × 10²¹ V/m² where it is small.", "The gradients are those of the magnetic state, whose order, uneven filling of the orbitals or slight distortion can give a site a gradient or an asymmetry that the structure's symmetry forbids. Where it makes a site's atoms differ, the largest is given. Vzz runs from +2.22 to +2.59 at Zn. An NQR line leaves out the hyperfine field of that order, which would split it.", "The remaining notes are on the crystal's structure and ground state.", "The ground state's moments on uranium are the spins alone, without the orbital moments that spin–orbit coupling brings. The real moments on uranium, and their order, may be quite different, and in many such metals they vanish.", "In its magnetic order, a distortion shifts atoms by up to 0.01 Å, which is averaged out in the structure that is given.", "Spin–orbit coupling takes the ground state's density of states at the Fermi level from 0.63 to 0.76 per eV per atom."]}, "run_times": {"this_property": ["Our DFT code, r²SCAN single point with electric field gradients (18 atoms, 600 k-points, spin-polarised): 9.4 min on 32 vCPUs (AMD EPYC).", "Our DFT code, r²SCAN single point with electric field gradients (18 atoms, 360 k-points, spin-polarised): 13 min on 16 vCPUs (AMD EPYC).", "Together these used 8.4 vCPU-hours."]}}